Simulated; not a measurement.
{"formula": "HfGeO4", "space_group": "I4_1/a", "property": "the elastic constants, and the bulk, shear and Young's moduli", "method": {"name": "small strains, starting from the crystal as relaxed in revPBE+D3", "program": "our DFT code", "run_in": "revPBE+D3", "as_run": ["Our DFT code strained the relaxed crystal, in revPBE+D3."], "in_general": "The cell is strained slightly along each independent direction, its atoms are relaxed, and the elastic constants are read from the stresses, in the ground state's own method and magnetic order. The moduli are Hill's means for a dense polycrystal at 0 K. They say how a perfect crystal gives at first, and nothing of when it yields or breaks. Our DFT code, VASP or ABINIT gives the forces and stresses, and our own scripts fit the constants to them. Outside our DFT code they also relax the atoms, and they correct VASP's stress for its cutoff."}, "notes": ["Our DFT code strained the relaxed crystal, in revPBE+D3."], "structure": {"origin_choice": 2, "cell": {"a": 4.882, "c": 10.567}, "sites": [["Hf", "4a", 0, 0.25, 0.125], ["Ge", "4b", 0, 0.25, 0.625], ["O", "16f", 0.1744, 0.0185, 0.2925]], "relaxed_in": "revPBE+D3", "starting_structure": "a measured one from the Crystallography Open Database"}, "values": {"bulk_modulus_in_GPa": 216, "shear_modulus_in_GPa": 92, "Young's_modulus_in_GPa": 242}, "notes_on_the_results": {"notes": ["Elastic constants in GPa (atoms relaxed under strains of about 1%, x along a and y in the plane of a and b): C₁₁ = 405, C₁₂ = 165, C₁₃ = 128, C₃₃ = 312, C₄₄ = 73.6, C₆₆ = 95.4, C₁₆ = 25.8.", "A polycrystal, by Hill's mean: bulk modulus 216 GPa, shear modulus 92.1 GPa, Young's modulus 242 GPa, Poisson's ratio 0.31."]}, "run_times": {"this_calculation": ["Our DFT code, revPBE+D3 relaxation in a fixed cell for the elastic constants, 3 runs (12 atoms, 144 k-points): from 7 s (1 step) to 20 s (4 steps) on 4 vCPUs (AMD EPYC), summing to 47 s.", "Our DFT code, revPBE+D3 relaxation in a fixed cell for the elastic constants, 2 runs (12 atoms, 144 k-points, 5 steps): 15 to 25 s each on 16 vCPUs.", "Together these used 14 vCPU-minutes."]}}